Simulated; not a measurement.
{"formula": "CF4", "space_group": "C2/c", "property": "effective masses", "method": {"name": "r²SCAN+rVV10 without spin–orbit coupling or phonons, as the bare bands' conductivity masses, averaged over each edge's carriers at 300 K", "program": "The DFT code and BoltzTraP2 26.3.1"}, "notes": ["A carrier's mass is the harmonic mean over directions.", "The distance to the next band is the least at one k-point, among the states within 0.1 eV of the edge.", "Coordinates of k are in the reciprocal axes of the conventional cell.", "The remaining notes are on the crystal's structure and ground state.", "In a crystal of molecules, the gap in r²SCAN+rVV10 was typically 35 to 45% narrower than by G₀W₀ in our tests."], "caution": "Some of these results are doubtful; see the notes after them.", "values": {"electron_mass_mₑ": 0.66, "electron_masses_by_direction_mₑ": {"at 13° from c": 0.66, "across that direction": 0.67}, "electron_density_of_states_mass_mₑ": 0.66, "effective_density_of_conduction_states_at_300_K_per_cm3": 1.3e+19, "conduction_bottom_at": "Γ", "distance_to_the_next_conduction_band_eV": 2.44, "hole_mass_mₑ": 17, "hole_masses_by_direction_mₑ": {"along b": 10, "at 14° from a": 17, "at 14° from the normal to the ab plane": 47}, "hole_density_of_states_mass_mₑ": 30, "effective_density_of_valence_states_at_300_K_per_cm3": 4.1e+21, "valence_top_at": "near k = (0.46, 0.53, −0.13)", "distance_to_the_next_valence_band_eV": 0.0}, "structure": {"cell": {"a": 8.211, "b": 4.12, "c": 8.208, "beta": 121.02}, "sites": [["C", "4e", 0, 0.06, 0.25], ["F", "8f", 0.0376, 0.2458, 0.3971], ["F", "8f", 0.149, 0.1254, 0.7948]], "relaxed_in": "r²SCAN+rVV10", "starting_structure": "a calculated one from the Materials Project"}, "ground_state": {"method": "r²SCAN+rVV10", "program": "dft", "energy_above_hull_meV_per_atom": 0, "magnetic_order": "none"}, "notes_on_the_results": {"on_the_method": {"known_error": "We have no test on crystals of molecules or on bands as narrow as its holes', whose masses depend strongly on the functional, and whose real carriers often hop as small polarons."}}, "run_times": {"this_property": ["r²SCAN+rVV10 single point with band energies, 5 runs (10 atoms, 81 k-points): from 7 s (bands at 306 k-points) to 13 s (bands at 144 k-points) on 16 vCPUs (Intel Xeon), summing to 46 s.", "r²SCAN+rVV10 single point with band energies (10 atoms, 81 k-points, bands at 1 k-point): 9 s on 4 vCPUs (Intel Xeon).", "BoltzTraP2, band interpolation and Boltzmann transport (10 atoms, 7 bands, 544 irreducible k-points): 10 s on 4 vCPUs (Intel Xeon).", "Together these used 14 vCPU-minutes."]}}